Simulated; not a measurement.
{"formula": "Ba2Fe2AlF11", "space_group": "P3_2", "property": "refractive index and optical absorption", "method": {"name": "r²SCAN+U by independent particles, moved to HSE06's gap, without excitons, local fields, phonons or spin–orbit coupling", "program": "dft", "known_error": "We have no test on magnets, and in our tests on 54 other crystals with direct gaps over 1.2 eV, it missed the refractive index measured below the gap by 3% on average."}, "notes": ["In a magnet one shift for all transitions is crude, and those within an ion's own shell, which colour many such crystals, are missing.", "The onsets share the error of HSE06's gap. In our tests on 44 magnetic insulators of 3d metals, HSE06 missed the measured gap, mostly an edge of absorption, by 0.7 eV on average, and was usually too wide.", "The remaining notes are on the crystal's structure and ground state.", "In our tests on five chlorides and bromides, the gap in r²SCAN with a U was up to 1.5 eV too narrow. We have tested no fluoride, whose gap may be several eV too narrow.", "r²SCAN+U can choose the wrong magnetic order, or give one to a crystal that really has none."], "caution": "Some of these results are doubtful; see the notes after them.", "structure": {"cell": {"a": 7.352, "c": 14.194}, "sites": [["Ba", "3a", 0.0085, 0.1377, 0], ["Ba", "3a", 0.1602, 0.5105, 0.5326], ["Fe", "3a", 0.0204, 0.6798, 0.1165], ["Fe", "3a", 0.439, 0.1385, 0.6095], ["Al", "3a", 0.4995, 0.1729, 0.1276], ["F", "3a", 0.0069, 0.7534, 0.9761], ["F", "3a", 0.0071, 0.6076, 0.2571], ["F", "3a", 0.0908, 0.421, 0.841], ["F", "3a", 0.1383, 0.0453, 0.8213], ["F", "3a", 0.1544, 0.3626, 0.3111], ["F", "3a", 0.1539, 0.5191, 0.0795], ["F", "3a", 0.296, 0.2385, 0.1409], ["F", "3a", 0.4118, 0.0711, 0.0152], ["F", "3a", 0.4131, 0.2709, 0.4639], ["F", "3a", 0.5498, 0.225, 0.7554], ["F", "3a", 0.5635, 0.2524, 0.2501]], "relaxed_in": "r²SCAN+U (U = 2.5 eV on Fe)", "starting_structure": "a calculated one from the Materials Project"}, "values": {"refractive_index_at_long_wavelengths": 1.52, "electronic_permittivity": 2.32, "refractive_index_at_589_nm": 1.53, "refractive_index_at_589_nm_by_polarisation": {"across c": 1.54, "along c": 1.53}, "birefringence_at_long_wavelengths": 0.007, "birefringence_at_589_nm": 0.007, "abbe_number": 79, "onset_of_direct_absorption_at_1_per_μm_eV": 6.73, "onset_above_band_gap_eV": 2.73, "onset_of_direct_absorption_at_10_per_μm_eV": 8.26, "direct_absorption_at_589_nm_per_μm": 0, "efficiency_of_an_ideal_solar_cell_0.5_μm_thick_by_direct_absorption_percent": 0.0}, "ground_state": {"method": "r²SCAN+U", "program": "dft", "energy_above_hull_meV_per_atom": 27, "magnetic_order": "ferrimagnetic", "kind_of_order_is_decided_in_this_method": false}, "notes_on_the_results": {"notes": ["Every transition is moved up by 0.74 eV, which makes the least direct gap 4.00 eV, as in HSE06. That is also its band gap.", "The transition across r²SCAN+U's least direct gap, at Γ, is forbidden or nearly so: its Kane energy 2|p|²/m is under 0.01 eV. No transition at that point up to 3.0 eV higher has a mean Kane energy of 1 eV.", "Direct absorption that is under 1 per μm, but can still matter in a thick piece, begins at the least direct gap of 4.00 eV.", "Some polarisation reaches 1 per μm at 4.36 eV, but from 4.39 to 5.42 eV none does, and only at 6.97 eV do they all. By axis, it is first reached at 5.80 eV across c and 4.36 eV along c. In between, the strongest absorption falls back to 0.02 per μm, at 4.96 eV.", "A weaker band lies below the main absorption, and the onset at 1 per μm may be either's.", "The remaining notes are on the crystal's structure and ground state.", "The magnetic order is undecided, since the lowest states are too close to rank with confidence.", "The gap depends on the order: in r²SCAN+U and on the same k-points, another state, with opposed spins and no net moment, has a gap that is 0.09 eV wider."]}, "run_times": {"this_property": ["HSE06 single point with band energies (48 atoms, 9 k-points, bands at 7 k-points, spin-polarised): 4.7 min on 32 vCPUs (Intel Xeon).", "r²SCAN+U single point with independent-particle optics (48 atoms, 72 k-points, 404 bands, k·p interpolation between the k-points, spin-polarised): 18 min on 16 vCPUs (Intel Xeon).", "r²SCAN+U single point with independent-particle optics (48 atoms, 72 k-points, 1 k-point for the optics, 135 empty bands, spin-polarised): 25 min on 16 vCPUs (Intel Xeon).", "Together these used 14 vCPU-hours."]}}